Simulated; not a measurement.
{"formula": "Ba2B10O17", "space_group": "P-1", "property": "band gap under pressure", "method": {"name": "r²SCAN, from cells of slightly less and more volume with the shape and atoms relaxed, at 0 K", "program": "dft", "known_error": "In our tests of r²SCAN on nine mostly stiff crystals without moments, the gap's dE/d ln V was on average 1.0 eV from the measured one and its dE/dP 7 meV per GPa, though a soft crystal's error per GPa can be many times that."}, "notes": ["The remaining notes are on the crystal's structure and ground state.", "The gap in r²SCAN is typically 20 to 30% too narrow, by our tests."], "caution": "Some of these results are doubtful; see the notes after them.", "structure": {"cell": {"a": 6.732, "b": 9.926, "c": 10.116, "alpha": 76.09, "beta": 82.74, "gamma": 72.88}, "sites": [["Ba", "2i", 0.2279, 0.4775, 0.2097], ["Ba", "2i", 0.2477, 0.0219, 0.278], ["B", "2i", 0.0142, 0.7686, 0.4742], ["B", "2i", 0.1356, 0.2497, 0.9798], ["B", "2i", 0.2164, 0.7069, 0.8839], ["B", "2i", 0.2365, 0.5045, 0.5308], ["B", "2i", 0.247, 0.1071, 0.6979], ["B", "2i", 0.2698, 0.9905, 0.9532], ["B", "2i", 0.2727, 0.7991, 0.6299], ["B", "2i", 0.3008, 0.3894, 0.7828], ["B", "2i", 0.3577, 0.2436, 0.4765], ["B", "2i", 0.5038, 0.729, 0.0108], ["O", "2i", 0.0509, 0.1337, 0.6602], ["O", "2i", 0.0706, 0.6654, 0.9774], ["O", "2i", 0.1343, 0.0976, 0.0087], ["O", "2i", 0.121, 0.6242, 0.4482], ["O", "2i", 0.1603, 0.3117, 0.8327], ["O", "2i", 0.1564, 0.7767, 0.7538], ["O", "2i", 0.1668, 0.2311, 0.4301], ["O", "2i", 0.1674, 0.8293, 0.5153], ["O", "2i", 0.2491, 0.498, 0.6675], ["O", "2i", 0.2949, 0.2629, 0.0552], ["O", "2i", 0.3216, 0.0087, 0.8155], ["O", "2i", 0.3642, 0.8659, 0.0396], ["O", "2i", 0.3462, 0.3953, 0.4693], ["O", "2i", 0.3976, 0.1577, 0.6145], ["O", "2i", 0.4157, 0.6702, 0.9194], ["O", "2i", 0.4742, 0.8022, 0.6258], ["O", "2i", 0.469, 0.374, 0.8519]], "relaxed_in": "r²SCAN", "starting_structure": "a measured one from the Crystallography Open Database"}, "values": {"gap_slope_with_pressure_meV_per_GPa": null, "gap_slope_with_log_volume_eV": null, "least_direct_gap_slope_with_log_volume_eV": null, "hydrostatic_bulk_modulus_GPa": null}, "ground_state": {"method": "r²SCAN", "program": "dft", "energy_above_hull_meV_per_atom": 0, "band_gap_eV": 6.47, "magnetic_order": "none"}, "notes_on_the_results": {"notes": ["Under pressure the structure rearranges, with atoms moving by up to 0.25 Å, so the numbers that follow may be far off, and don't count as results. With 2% less and more volume (steps of 0.02 in ln V), and the shape and atoms relaxed, the pressure changes by +0.82 and −1.00 GPa, which is a bulk modulus of 45.5 GPa. Each 1% of volume changes a by 0.20%, b by 0.54% and c by 0.54%, and the angles too. The r²SCAN gap changes by +118 meV when squeezed and by −135 meV when stretched. Those make no single slope. The squeezed side alone gives a dE/d ln V of −5.88 eV and the stretched side −6.76, and neither counts as a result. The least direct gap changes by +96 meV when squeezed and by −184 meV when stretched. Those make no single slope. The squeezed side alone gives a dE/d ln V of −4.82 eV and the stretched side −9.21, and neither counts as a result.", "Its elastic constants didn't settle whether the structure is mechanically stable, and these results are for it with its symmetry kept."]}, "run_times": {"this_property": ["r²SCAN relaxation in a fixed cell, 11 runs (58 atoms, 72 k-points): from 76 s (3 steps) to 5.1 min (6 steps) on 16 vCPUs, summing to 26 min.", "r²SCAN single point with band energies, 3 runs (58 atoms, 18 k-points): from 30 s (bands at 50 k-points) to 72 s (bands at 38 k-points) on 16 vCPUs, summing to 2.3 min.", "Together these used 7.6 vCPU-hours."]}}